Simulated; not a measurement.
{"formula": "Mn2Al", "space_group": "Cmcm", "property": "electric field gradients and quadrupole couplings", "method": {"name": "r²SCAN", "program": "dft", "known_error": "In our tests on 74 crystals, none a known magnet or with a U, 83 quadrupole couplings lay typically 10% from the measured ones, but small ones can be far off, and in four salts with nearly degenerate d orbitals Fe's Mössbauer splittings were mostly 1.6 to 3 times too large."}, "notes": ["The gradients are for atoms at rest. Vzz is the tensor's principal value of largest size. A coupling is the size of eQVzz/h, for the isotope's tabulated quadrupole moment Q (Stone, IAEA, INDC(NDS)-0833, 2021). A site's number counts its element's sites in the structure's order.", "The gradients are those of the magnetic state, whose order, uneven filling of the orbitals or slight distortion can give a site a gradient or an asymmetry that the structure's symmetry forbids. Where it makes a site's atoms differ, the largest is given. An NQR line leaves out the hyperfine field of that order, which would split it.", "The remaining notes are on the crystal's structure and ground state.", "r²SCAN can give a metal moments that are too large, or that the real one lacks, and can choose the wrong order.", "r²SCAN's large moments on Mn made several metals' volumes over 5% too large in our tests."], "caution": "Some of these results are doubtful; see the notes after them.", "structure": {"cell": {"a": 3.835, "b": 11.358, "c": 3.905}, "sites": [["Mn", "4c", 0, 0.0844, 0.25], ["Mn", "4c", 0, 0.7507, 0.25], ["Al", "4c", 0, 0.4176, 0.25]], "relaxed_in": "r²SCAN", "starting_structure": "a calculated one from the Alexandria database"}, "values": {"sites": {"Mn1": {"Vzz_1e21_V_per_m2": 2.86, "asymmetry": 0.37, "isotope": "55Mn", "quadrupole_coupling_size_MHz": 22.8, "highest_NQR_line_MHz": 6.68}, "Mn2": {"Vzz_1e21_V_per_m2": -1.12, "asymmetry": 0.35, "isotope": "55Mn", "quadrupole_coupling_size_MHz": 8.9, "highest_NQR_line_MHz": 2.61}, "Al": {"Vzz_1e21_V_per_m2": -0.83, "asymmetry": 0.19, "Vzz_axis": "along a", "isotope": "27Al", "quadrupole_coupling_size_MHz": 2.95, "highest_NQR_line_MHz": 0.878}}}, "ground_state": {"method": "r²SCAN", "program": "dft", "energy_above_hull_meV_per_atom": 29, "magnetic_order": "ferrimagnetic"}, "notes_on_the_results": {"notes": ["By Löwdin's projections, Al's p orbital along the axis of Vzz holds 1.01 electrons, and the two across it 0.92 each on average. These counts move charge from anions to cations, so they compare only between sites with like neighbours, and to about 0.03 electron. In our tests an imbalance of under 0.2 electron followed the gradient poorly.", "At Mn1 and Mn2, a coarser mesh of k-points may change the gradient by up to a quarter, or by 0.04 × 10²¹ V/m² where it is small.", "The remaining notes are on the crystal's structure and ground state.", "The crystal's relaxation moved far from the starting structure."]}, "run_times": {"this_property": ["r²SCAN single point with electric field gradients, 2 runs (6 atoms, spin-polarised): 29 s (2,112 k-points) and 69 s (4,500 k-points) on 16 vCPUs (AMD EPYC).", "r²SCAN single point (6 atoms, 972 k-points, spin-polarised): 58 s on 4 vCPUs (AMD EPYC).", "Together these used 30 vCPU-minutes."]}}